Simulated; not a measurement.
{"formula": "CrSi2", "space_group": "Fddd", "property": "Raman spectrum", "method": {"name": "harmonic modes at Γ, from force constants, Born charges and Raman tensors by perturbation theory in r²SCAN, with Placzek's formula for a powder's areas at 532 nm and 300 K, off resonance", "program": "The DFT code, with our own scripts for the modes, their symmetries and their areas", "known_error": "In our tests on 40 insulators, half of 110 measured Raman lines were met within 1.4%, and nine in ten within 7%."}, "notes": ["Strongest means of largest area. Widths aren't calculated, and a narrow line may stand taller.", "Only a few kinds of bond are examined in naming a mode's motion, so it may also stretch others.", "The remaining notes are on the crystal's structure and ground state.", "r²SCAN puts the magnetic metals Cr, Fe and Co too low in energy beside many of their compounds, so one that has been made can seem unstable, most of all where that element is among its competing phases.", "In an intermetallic compound, boride, carbide or silicide of a transition metal, the gap in r²SCAN can be too wide as well as too narrow."], "caution": "Some of these results are doubtful; see the notes after them.", "values": {"lines_allowed_by_symmetry": 9, "strongest_line_cm-1": null, "strongest_line_percent_of_area": null, "strongest_line_efficiency_1e-9_per_cm_per_sr": null, "total_efficiency_1e-9_per_cm_per_sr": null, "lines": [{"frequency_cm-1": 253, "symmetry": "B2g", "area_percent_of_strongest": null, "kinetic_energy_and_motion": "Si 98%"}, {"frequency_cm-1": 290, "symmetry": "B3g", "area_percent_of_strongest": null, "kinetic_energy_and_motion": "Si 100%"}, {"frequency_cm-1": 321, "symmetry": "B3g", "area_percent_of_strongest": null, "kinetic_energy_and_motion": "Cr 98%"}, {"frequency_cm-1": 343, "symmetry": "B2g", "area_percent_of_strongest": null, "kinetic_energy_and_motion": "Cr 98%"}, {"frequency_cm-1": 361, "symmetry": "B1g", "area_percent_of_strongest": null, "kinetic_energy_and_motion": "Cr 62%, Si 38%"}, {"frequency_cm-1": 390, "symmetry": "Ag", "area_percent_of_strongest": null, "kinetic_energy_and_motion": "Si 100%; stretches Si–Si and Cr–Si"}, {"frequency_cm-1": 430, "symmetry": "B3g", "area_percent_of_strongest": null, "kinetic_energy_and_motion": "Si 98%; stretches Si–Si"}, {"frequency_cm-1": 439, "symmetry": "B1g", "area_percent_of_strongest": null, "kinetic_energy_and_motion": "Si 62%, Cr 38%; stretches Cr–Si"}, {"frequency_cm-1": 512, "symmetry": "B1g", "area_percent_of_strongest": null, "kinetic_energy_and_motion": "Si 100%; stretches Si–Si"}], "optical_modes_by_where_symmetry_allows_them": {"Raman": "Ag + 3B1g + 2B2g + 3B3g", "infrared": "2B1u + B2u + 2B3u", "neither Raman nor infrared": "Au"}, "mean_electronic_permittivity": 29.7}, "measured": ["Measured on CrSi2 (P6222): electronic permittivity 30.", "Measured on CrSi2 (P6422): electronic permittivity 30 (optical reflectivity).", "Measured on CrSi2 (P6222): electronic permittivity 28.1."], "structure": {"origin_choice": 2, "cell": {"a": 4.349, "b": 7.585, "c": 8.412}, "sites": [["Cr", "8a", 0.125, 0.125, 0.125], ["Si", "16f", 0.125, 0.4575, 0.125]], "relaxed_in": "r²SCAN", "starting_structure": "a calculated one from the Alexandria database"}, "ground_state": {"method": "r²SCAN", "program": "dft", "energy_above_hull_meV_per_atom": 63, "magnetic_order": "none"}, "notes_on_the_results": {"notes": ["In r²SCAN the crystal has almost no gap, so any laser would be in resonance.", "In r²SCAN the least direct gap is only 0.58 eV, under our limit of 0.7 eV, below which a response of third order depends strongly on the gap, and may not be converged. So the lines' areas are unsettled, and nothing that rests on them counts as a value.", "By the unsettled areas, the line of largest area, at 321 cm⁻¹ and of symmetry B3g, has an efficiency of 15916 × 10⁻⁹ per cm and steradian, and 46% of the area of all the lines. Together, they have 34975 × 10⁻⁹ per cm and steradian.", "In the vibration at 321 cm⁻¹, with the largest move of an atom taken as 0.1 Å, the first-order changes of length include −0.08 to +0.08 Å for Cr–Si (2.45 to 2.52 Å long, and changing most at 2.52).", "With a least direct gap of only 0.58 eV in r²SCAN, the Raman strengths are rough, and in our test a gap of 1.2 eV gave ZnO the wrong strongest line. They grow fast as a gap narrows, so any error in the gap shows in them, and a laser of 2.33 eV that is near the real gap, or above it, gives other strengths, by resonance.", "A separate calculation of its harmonic spectrum, by frozen waves, found no imaginary mode at its own wavevectors.", "The remaining notes are on the crystal's structure and ground state.", "The crystal lies 63 meV per atom above another structure of this formula, one from the Materials Project in space group I4/mmm.", "Another structure of this formula, a measured one (COD 1532201) in space group P6_422, lies 42 meV per atom below the crystal."]}, "run_times": {"this_property": ["r²SCAN DFPT Γ-point phonons, permittivity and Born charges with their ground state (6 atoms, 9×9×9 k-mesh, further k-points of its own for the field's response): 23 s on 16 vCPUs (AMD EPYC).", "r²SCAN DFPT Raman tensors and χ⁽²⁾ with their ground state (6 atoms, 6×6×6 k-mesh, 10×10×10 k-mesh for the density and further k-points of its own for the field's response): 3.1 min on 16 vCPUs (Intel Xeon).", "Together these used 56 vCPU-minutes."]}}